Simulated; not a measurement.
{"formula": "SrRhZn2", "space_group": "Cmcm", "property": "optical response and colour of a metal", "method": {"name": "r²SCAN", "program": "dft", "known_error": "In our tests on 21 metals, its reflectance near 633 nm missed the measured one by 4 percentage points in the median, but by 19 to 28 in copper, TiN and AuAl₂, and in an earlier test by 38 in VN."}, "notes": ["The spectrum is that of independent particles, without local fields or spin–orbit coupling. The free electrons' damping isn't calculated, but taken as 0.1 eV. The transitions between bands are smeared by 0.1 eV, and their lifetimes, which would smooth peaks and dips, are left out.", "A reflectance is a flat surface's at normal incidence, and the colour is that of its mirror reflection in daylight. They and ε are means over polarisations. The film is free-standing and has that mean ε, and the sunlight is AM1.5G. The sphere is far smaller than the wavelength, and a value for a range is a mean over photon energy.", "The lowest plasmon is taken as the first energy at which ε₁ rises through zero with an ε₂ under 2, or under 5 if that zero is sharp. The strongest peak of energy loss can lie far higher. Over 8 eV ε₁ often grazes zero, so the plasmon can be many eV wide, and another zero could have counted. Its energy hasn't been tested against measurement."], "caution": "The crystal's structure or ground state is in some doubt; see the notes after the results.", "values": {"unscreened_plasma_energy_of_free_electrons_eV": 4.46, "least_unscreened_plasma_energy_over_polarisations_eV": 2.7, "polarisation_of_plasmon_and_onset": "along c", "lowest_plasmon_eV": 10.2, "interband_onset_eV": null, "reflectance_percent": {"450 nm": 56, "550 nm": 60, "633 nm": 59, "650 nm": 59}, "permittivity_at_633_nm": {"ε1": -8.0, "ε2": 16}, "interband_ε2": {"0.5 eV": 46, "0.75 eV": 31, "1 eV": 29, "1.25 eV": 20, "1.5 eV": 24, "2 eV": 15, "3 eV": 7.1, "5 eV": 4.1}, "plasmonic_quality_−ε1/ε2_at_633_nm": 0.5, "colour_CIELAB": {"L*": 82, "a*": -1, "b*": 4, "C*": 4}, "sunlight_absorbed_by_an_opaque_piece_percent": 38, "daylight_through_a_10_nm_film_percent": 33, "width_of_hyperbolic_range_eV": 0.0, "absorption_of_a_small_sphere_in_water_um2_per_um3": {"400 to 700 nm": 21, "700 to 1350 nm": 6.1}, "mean_interband_ε2_from_800_to_2500_nm": 28}, "structure": {"cell": {"a": 4.166, "b": 11.055, "c": 7.356}, "sites": [["Sr", "4c", 0, 0.0527, 0.25], ["Rh", "4c", 0, 0.7743, 0.25], ["Zn", "8f", 0, 0.3221, 0.0642]], "relaxed_in": "r²SCAN", "starting_structure": "a calculated one from the Open Quantum Materials Database"}, "ground_state": {"method": "r²SCAN", "program": "dft", "energy_above_hull_meV_per_atom": 8, "magnetic_order": "none"}, "notes_on_the_results": {"notes": ["The free electrons' plasma energy is 4.46 eV (4.6 along a, 2.7 along b and 5.6 along c). The plasmon is given for light polarised along c, where the crystal conducts best. That polarisation's ε₁ first rises through zero at 5.93 eV, but with an ε₂ of 2.2 that is too damped to count as a plasmon. With such a loss a zero counts only if its width is under a fifth of its energy, and this one's width is 1.56 eV. The lowest zero that is sharp, or has little loss, is the plasmon at 10.20 eV. By axis, the lowest plasmons are: 6.26 eV (a zero at 1.23 eV is too damped) along a, none under 8 eV (a zero at 0.68 eV is too damped) along b and none under 8 eV (a zero at 5.93 eV is too damped) along c.", "For light polarised along c, the ε₂ of the transitions between bands is already over 1 at 0.3 eV, the lowest energy that is looked at, so no onset is given. A clear window, in which it stays under 1 just above the plasmon, is looked for only where the plasmon lies under 5 eV.", "At 633 nm, by axis, ε is −15 + 21i along a, 2.6 + 11i along b and −12 + 16i along c. Depending on the polarisation, it reflects 70% along a, 41% along b and 68% along c, a contrast of 29 points.", "Between 0.5 and 5 eV, a small sphere of it in water absorbs with its most prominent peak at 3.96 eV, where its cross-section for each volume is 96 μm² per μm³ and ε is −2.4 + 2.9i for the polarisation that absorbs most. The sphere's plasmon needs ε₁ near −3.5 and a small ε₂.", "From 1.24 eV to 3.88 eV, ε₁ is negative for one polarisation and positive for another, and that is the widest of several such stretches. But to count as hyperbolic it has to be larger in size than ε₂ in both, and no such range is 0.05 eV wide. Within that stretch it comes nearest at 1.72 eV, where ε is −18 + 26i along a, 3.4 + 11i along b and −12 + 20i along c.", "The remaining notes are on the crystal's structure and ground state.", "The crystal lies 8 meV per atom above another structure of this formula, one from Alexandria in space group Pnma."]}, "run_times": {"this_property": ["r²SCAN single point with independent-particle optics (8 atoms, 384 k-points, 122 bands, k·p interpolation between the k-points): 2.2 min on 4 vCPUs (AMD EPYC)."]}}